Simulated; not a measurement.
{"formula": "Ru2ZnGe", "space_group": "Fm-3m", "property": "Mössbauer parameters", "of": {"nucleus": "99Ru"}, "method": {"name": "r²SCAN", "program": "dft", "known_error": "In our tests its isomer shifts missed 11 measured ones by 0.06 mm/s on average, of a range of 1.9."}, "notes": ["The parameters are for atoms at rest. Velocities are for the γ ray of 89.4 keV.", "The hyperfine field rests on the calculated magnetic order, leaves out its orbital and dipolar parts, which can be as large, and isn't given as a value. In our tests on two oxides, with parallel spins, it was 0.9 and 2.9 times the measured one.", "The isomer shift is against Ru metal, from the density at the nucleus by a straight line that is fitted to the measured shifts of 11 sites. Four of those are complex ions, which we calculated in salts of our own choice."], "caution": "The crystal's structure or ground state is in some doubt; see the notes after the results.", "values": {"sites": {"Ru": {"isomer_shift_mm_per_s": -0.61, "quadrupole_coupling_mm_per_s": 0, "contact_hyperfine_field_T": null}}}, "structure": {"cell": {"a": 5.976}, "sites": [["Ru", "8c", 0.25, 0.25, 0.25], ["Zn", "4a", 0, 0, 0], ["Ge", "4b", 0.5, 0.5, 0.5]], "relaxed_in": "r²SCAN", "starting_structure": "a calculated one from the Alexandria database"}, "ground_state": {"method": "r²SCAN", "program": "dft", "energy_above_hull_meV_per_atom": 45, "magnetic_order": "ferromagnetic", "kind_of_order_is_decided_in_this_method": false}, "notes_on_the_results": {"notes": ["At Ru the calculation gives a contact hyperfine field of −3.6 T, counted as positive along the crystal's net spin moment.", "By Löwdin's projections, Ru's d orbitals hold 7.68 electrons. These counts move charge from anions to cations, so they compare only between sites with like neighbours, and to about 0.03 electron.", "The remaining notes are on the crystal's structure and ground state.", "The magnetic order is undecided, since the lowest states are too close to rank with confidence. DFT often gives a metal weak moments that the real one lacks, so this one's may not be real."]}, "run_times": {"this_property": ["r²SCAN single point with electric field gradients (4 atoms, 27×27×27 k-mesh, spin-polarised): 45 s on 16 vCPUs (AMD EPYC).", "r²SCAN single point with electric field gradients (4 atoms, 19×19×19 k-mesh, spin-polarised): 51 s on 4 vCPUs (AMD EPYC).", "r²SCAN single point (4 atoms, 16×16×16 k-mesh, spin-polarised): 37 s on 4 vCPUs (AMD EPYC).", "Together these used 18 vCPU-minutes."]}}